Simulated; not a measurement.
{"formula": "C11H12O5", "space_group": "P-1", "property": "electric field gradients and quadrupole couplings", "method": {"name": "r²SCAN+rVV10", "program": "dft", "known_error": "In our tests on 74 crystals, 83 quadrupole couplings of various elements lay typically 10% from the measured ones, and within 25% four times in five, though small ones can be far off."}, "notes": ["The gradients are for atoms at rest. Vzz is the tensor's principal value of largest size. A coupling is the size of eQVzz/h, for the isotope's tabulated quadrupole moment Q (Stone, IAEA, INDC(NDS)-0833, 2021). A site's number counts its element's sites in the structure's order.", "Our tests had no ²H. Where water or a CH₃, NH₃ or NH₄ group turns, a measured coupling is an average, and can be far smaller.", "The remaining notes are on the crystal's structure and ground state.", "In a crystal of molecules, the gap in r²SCAN+rVV10 was typically 35 to 45% narrower than by G₀W₀ in our tests."], "caution": "Some of these results are doubtful; see the notes after them.", "structure": {"cell": {"a": 6.064, "b": 7.391, "c": 10.748, "alpha": 90.51, "beta": 98.35, "gamma": 92.58}, "sites": [["C", "2i", 0.0131, 0.1063, 0.3617], ["C", "2i", 0.0544, 0.7134, 0.5903], ["C", "2i", 0.0624, 0.1748, 0.7659], ["C", "2i", 0.1418, 0.9873, 0.7498], ["C", "2i", 0.1613, 0.8726, 0.8716], ["C", "2i", 0.204, 0.6541, 0.1575], ["C", "2i", 0.3076, 0.6842, 0.6015], ["C", "2i", 0.3124, 0.7233, 0.8406], ["C", "2i", 0.3784, 0.9829, 0.7146], ["C", "2i", 0.4081, 0.7798, 0.7212], ["C", "2i", 0.4441, 0.287, 0.1049], ["H", "2i", 0.0011, 0.8208, 0.8937], ["H", "2i", 0.0293, 0.3048, 0.506], ["H", "2i", 0.0196, 0.389, 0.3527], ["H", "2i", 0.0833, 0.5586, 0.1039], ["H", "2i", 0.2384, 0.9594, 0.9502], ["H", "2i", 0.2348, 0.5865, 0.8342], ["H", "2i", 0.2564, 0.6015, 0.2509], ["H", "2i", 0.3352, 0.5393, 0.6057], ["H", "2i", 0.3476, 0.6786, 0.109], ["H", "2i", 0.3757, 0.7424, 0.5213], ["H", "2i", 0.3934, 0.0392, 0.6228], ["H", "2i", 0.4965, 0.0554, 0.7862], ["O", "2i", 0.1066, 0.8264, 0.1676], ["O", "2i", 0.1375, 0.3096, 0.7207], ["O", "2i", 0.181, 0.0364, 0.4098], ["O", "2i", 0.3335, 0.306, 0.0043], ["O", "2i", 0.3654, 0.2675, 0.2172]], "relaxed_in": "r²SCAN+rVV10", "starting_structure": "a measured one from the Crystallography Open Database"}, "values": {"sites": {"C1": {"Vzz_1e21_V_per_m2": 5.2, "asymmetry": 0.11}, "C2": {"Vzz_1e21_V_per_m2": -1.12, "asymmetry": 0.76}, "C3": {"Vzz_1e21_V_per_m2": -3.5, "asymmetry": 1.0}, "C4": {"Vzz_1e21_V_per_m2": -0.47, "asymmetry": 0.32}, "C5": {"Vzz_1e21_V_per_m2": 1.6, "asymmetry": 0.89}, "C6": {"Vzz_1e21_V_per_m2": 4.88, "asymmetry": 0.08}, "C7": {"Vzz_1e21_V_per_m2": -1.15, "asymmetry": 0.7}, "C8": {"Vzz_1e21_V_per_m2": -0.89, "asymmetry": 0.93}, "C9": {"Vzz_1e21_V_per_m2": -1.21, "asymmetry": 0.67}, "C10": {"Vzz_1e21_V_per_m2": 4.61, "asymmetry": 0.2}, "C11": {"Vzz_1e21_V_per_m2": -3.62, "asymmetry": 0.98}, "H1": {"Vzz_1e21_V_per_m2": 2.77, "asymmetry": 0.02, "isotope": "2H", "quadrupole_coupling_size_MHz": 0.191, "highest_NQR_line_MHz": 0.145}, "H2": {"Vzz_1e21_V_per_m2": 2.68, "asymmetry": 0.04, "isotope": "2H", "quadrupole_coupling_size_MHz": 0.186, "highest_NQR_line_MHz": 0.141}, "H3": {"Vzz_1e21_V_per_m2": 2.66, "asymmetry": 0.01, "isotope": "2H", "quadrupole_coupling_size_MHz": 0.184, "highest_NQR_line_MHz": 0.138}, "H4": {"Vzz_1e21_V_per_m2": 2.76, "asymmetry": 0.07, "isotope": "2H", "quadrupole_coupling_size_MHz": 0.191, "highest_NQR_line_MHz": 0.147}, "H5": {"Vzz_1e21_V_per_m2": 2.73, "asymmetry": 0.03, "isotope": "2H", "quadrupole_coupling_size_MHz": 0.189, "highest_NQR_line_MHz": 0.143}, "H6": {"Vzz_1e21_V_per_m2": 2.63, "asymmetry": 0.03, "isotope": "2H", "quadrupole_coupling_size_MHz": 0.181, "highest_NQR_line_MHz": 0.137}, "H7": {"Vzz_1e21_V_per_m2": 2.76, "asymmetry": 0.09, "isotope": "2H", "quadrupole_coupling_size_MHz": 0.191, "highest_NQR_line_MHz": 0.147}, "H8": {"Vzz_1e21_V_per_m2": 2.72, "asymmetry": 0.02, "isotope": "2H", "quadrupole_coupling_size_MHz": 0.188, "highest_NQR_line_MHz": 0.142}, "H9": {"Vzz_1e21_V_per_m2": 2.7, "asymmetry": 0.1, "isotope": "2H", "quadrupole_coupling_size_MHz": 0.187, "highest_NQR_line_MHz": 0.144}, "H10": {"Vzz_1e21_V_per_m2": 2.72, "asymmetry": 0.02, "isotope": "2H", "quadrupole_coupling_size_MHz": 0.188, "highest_NQR_line_MHz": 0.142}, "H11": {"Vzz_1e21_V_per_m2": 2.72, "asymmetry": 0.01, "isotope": "2H", "quadrupole_coupling_size_MHz": 0.188, "highest_NQR_line_MHz": 0.142}, "H12": {"Vzz_1e21_V_per_m2": 2.76, "asymmetry": 0.02, "isotope": "2H", "quadrupole_coupling_size_MHz": 0.191, "highest_NQR_line_MHz": 0.144}, "O1": {"Vzz_1e21_V_per_m2": 15.4, "asymmetry": 0.39, "Vzz_axis": "at 35° to its shortest bond (to C)", "isotope": "17O", "quadrupole_coupling_size_MHz": 9.55, "highest_NQR_line_MHz": 2.78}, "O2": {"Vzz_1e21_V_per_m2": -14.7, "asymmetry": 0.0, "Vzz_axis": "at 89° to its shortest bond (to C)", "isotope": "17O", "quadrupole_coupling_size_MHz": 9.1, "highest_NQR_line_MHz": 2.73}, "O3": {"Vzz_1e21_V_per_m2": -17.8, "asymmetry": 0.32, "Vzz_axis": "at 89° to its shortest bond (to C)", "isotope": "17O", "quadrupole_coupling_size_MHz": 11.0, "highest_NQR_line_MHz": 3.24}, "O4": {"Vzz_1e21_V_per_m2": -13.2, "asymmetry": 0.04, "Vzz_axis": "at 89° to its shortest bond (to C)", "isotope": "17O", "quadrupole_coupling_size_MHz": 8.18, "highest_NQR_line_MHz": 2.45}, "O5": {"Vzz_1e21_V_per_m2": 12.7, "asymmetry": 0.7, "Vzz_axis": "at 48° to its shortest bond (to C)", "isotope": "17O", "quadrupole_coupling_size_MHz": 7.88, "highest_NQR_line_MHz": 2.19}}}, "ground_state": {"method": "r²SCAN+rVV10", "program": "dft", "energy_above_hull_meV_per_atom": 231, "magnetic_order": "none"}, "notes_on_the_results": {"notes": ["By Löwdin's projections, O1's p orbital along the axis of Vzz holds 1.27 electrons, and the two across it 1.70 each on average; O2's p orbital along the axis of Vzz holds 1.82 electrons, and the two across it 1.48 each on average; O3's p orbital along the axis of Vzz holds 1.85 electrons, and the two across it 1.44 each on average. These counts move charge from anions to cations, so they compare only between sites with like neighbours, and to about 0.03 electron. In our tests such counts followed large changes of a gradient, but not always those of about 10%.", "Where the asymmetry is near 1, Vzz's sign and axis say little."]}, "run_times": {"this_property": ["r²SCAN+rVV10 single point with electric field gradients (56 atoms, 90 k-points): 24 s on 16 vCPUs (Intel Xeon).", "r²SCAN+rVV10 single point (56 atoms, 90 k-points): 18 s on 16 vCPUs (AMD EPYC).", "Together these used 11 vCPU-minutes."]}}